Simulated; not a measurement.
{"formula": "Li4AlNbO6", "space_group": "C2", "property": "relaxed structure and formation energy", "method": {"name": "r²SCAN", "program": "dft", "known_error": "On oxides and halides in our tests, it missed measured formation enthalpies by 0.07 eV per atom and volumes by 1% on average. Its competing phases and elements may have used any of our builds. Put on one zero, their energies agreed within 0.13 meV per atom in nine of ten, but about one magnetic run in fifty ended in another state."}, "notes": ["A learned potential took the relaxation's first steps, and DFT finished it. No distortion of lower symmetry was looked for, except any that an order of spins or orbitals brings, so the crystal may be unstable against one.", "The hull is built from a list of measured and predicted phases of these elements, in the same method. Most of those were relaxed by a learned potential and then loosely by DFT, which in a few left the potential's cell as it was.", "In our tests the cohesive energies of 22 transition metals missed by 0.4 eV per atom on average, and a compound carries its elements' errors in proportion.", "A label such as Li1 counts that element's sites, in the structure's order.", "The formation energy is relative to bcc Li, fcc Al, bcc Nb and O₂ molecules.", "Our list of phases has no other structure of this formula, so none was compared.", "In a wide-gap oxide of Ti, V, Nb, Ta, Mo or W, the gap in r²SCAN is typically 0 to 15% below the measured edge of absorption, by our tests."], "values": {"formation_energy_eV_per_atom": -2.708, "energy_above_hull_meV_per_atom": 33, "cohesive_energy_eV_per_atom": 5.49, "band_gap_eV": 4.25, "gap_is_direct": false, "least_direct_gap_eV": 4.34, "density_g_per_cm3": 3.82, "volume_Å3_per_atom": 8.82, "magnetic_order": "none", "dimensions_of_bonding": 3, "is_polar": true, "nearest_neighbours_Å": {"Al–O": 1.91, "Nb–O": 1.98, "Li–O": 2.03}, "neighbours": {"Li1 and Li2": "6 O at 2.07 to 2.22 Å [LiO₆ octahedron, angles 81 to 102°]", "Li3": "6 O (2 at 2.03, 2 at 2.06 and 2 at 2.32 Å) [LiO₆ octahedron, uneven bonds, angles 83 to 99°]", "Li4": "6 O (4 at 2.11 and 2 at 2.12 Å) [LiO₆ octahedron, angles 82 to 96°]", "Al": "6 O (2 at 1.91, 2 at 1.92 and 2 at 1.93 Å) [AlO₆ octahedron, angles 85 to 93°]", "Nb": "6 O (4 at 1.98 and 2 at 2.00 Å) [NbO₆ octahedron, angles 82 to 93°]", "O1, O2 and O3": "1 Al at 1.91 to 1.93 Å, 1 Nb at 1.98 to 2.00 Å and 4 Li at 2.03 to 2.32 Å"}, "shortest_distances_of_other_pairs_Å": {"Li–Li": 2.79, "Li–Al": 2.86, "Al–Nb": 2.91, "Li–Nb": 2.91}, "lowest_mixture_of_other_formulas": [{"formula": "Li3NbO4", "space_group": "I-43m", "share_of_atoms": 0.667, "formation_energy_eV_per_atom": -2.628, "structure_is_from": "the Materials Project"}, {"formula": "LiAlO2", "space_group": "R-3m", "share_of_atoms": 0.333, "formation_energy_eV_per_atom": -2.968, "structure_is_from": "the Materials Project"}], "energy_above_that_mixture_meV_per_atom": 33}, "structure": {"cell": {"a": 5.05, "b": 8.753, "c": 5.076, "beta": 109.28}, "sites": [["Li", "2a", 0, 0, 0], ["Li", "2a", 0, 0.3185, 0], ["Li", "2a", 0, 0.6783, 0], ["Li", "2b", 0, 0.1619, 0.5], ["Al", "2b", 0, 0.8299, 0.5], ["Nb", "2b", 0, 0.4956, 0.5], ["O", "4c", 0.2176, 0.6676, 0.7291], ["O", "4c", 0.2386, 0.839, 0.2745], ["O", "4c", 0.2466, 0.9808, 0.7255]], "relaxed_in": "r²SCAN", "before_relaxation": {"source": "a calculated one from the Open Quantum Materials Database", "space_group": "C2", "cell": {"a": 5.078, "b": 8.785, "c": 5.097, "beta": 109.55}, "sites": [["Li", "2a", 0, 0, 0], ["Li", "2a", 0, 0.3157, 0], ["Li", "2a", 0, 0.6728, 0], ["Li", "2b", 0, 0.1607, 0.5], ["Al", "2b", 0, 0.8286, 0.5], ["Nb", "2b", 0, 0.4942, 0.5], ["O", "4c", 0.2211, 0.667, 0.7315], ["O", "4c", 0.2366, 0.836, 0.2735], ["O", "4c", 0.2459, 0.9802, 0.7286]]}}, "notes_on_the_results": {"notes": ["Through their 6 O, Li1 to Li3 each share edges with 8 Li, 2 Al and 2 Nb, and corners with 2 Li (Li–O–Li 171 to 172°), 2 Al and 2 Nb. Through its 6 O, Li4 shares edges with 6 Li, 3 Al and 3 Nb, and corners with 6 Li (Li–O–Li 171 to 172°). Through its 6 O, Al shares edges with 9 Li and 3 Nb, and corners with 6 Li. Through its 6 O, Nb shares edges with 9 Li and 3 Al, and corners with 6 Li.", "No moments survive from a start with parallel spins.", "The band gap is indirect, from a point near k = (0.26, 0.2, −0.07) to the zone-boundary point k = (0, 0, 0.5). The least direct gap lies at the zone-boundary point k = (0, 1, 0). Here k is in the reciprocal axes of the conventional cell."]}, "run_times": {"relaxation_and_ground_state": ["The learned potential PET-MAD, first guess at the structure, which DFT may not use (12 atoms): 15 s on 4 vCPUs (Intel Xeon).", "r²SCAN single point, 2 runs (12 atoms): 16 s (100 k-points, spin-polarised) and 21 s (360 k-points) on 4 vCPUs (Intel Xeon).", "r²SCAN relaxation (12 atoms, 100 k-points, 5 steps): 17 s on 4 vCPUs (Intel Xeon).", "r²SCAN single point with band energies, 3 runs (12 atoms, 100 k-points): from 17 s (bands at 51 k-points) to 24 s (bands at 152 k-points) on 4 vCPUs (Intel Xeon), summing to 59 s.", "Together these used 8.5 vCPU-minutes."]}}